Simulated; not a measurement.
{"formula": "La2Ir3CuSi4", "space_group": "P-4m2", "property": "plasma frequency and Fermi velocity", "method": {"name": "r²SCAN", "program": "The DFT code and BoltzTraP2 26.3.1", "known_error": "In our tests on 28 metals, its plasma frequencies missed the measured ones by 13% in the median and were mostly too high, most of all in the magnets Fe and FeSn, at 1.7 and 2.6 times the measured."}, "notes": ["BoltzTraP2 interpolated the bands from 300 irreducible k-points. The sums over the Fermi surface are at 300 K, without spin–orbit coupling. The plasma frequency is Drude's, unscreened. All electrons are taken to have one mean free path λ, which isn't calculated. Correlations that make electrons heavier are left out."], "values": {"plasma_frequency_eV": 3.98, "rms_fermi_velocity_1e5_m_per_s": 4.48, "resistivity_times_mean_free_path_1e-16_ohm_m2": 15.1, "lowest_plasma_frequency_eV": 2.04, "highest_plasma_frequency_eV": 4.66, "resistivity_times_mean_free_path_along_best_axis_1e-16_ohm_m2": 11.4, "resistivity_times_mean_free_path_along_worst_axis_1e-16_ohm_m2": 44.5}, "structure": {"cell": {"a": 4.227, "c": 9.867}, "sites": [["La", "2g", 0, 0.5, 0.2534], ["Ir", "1a", 0, 0, 0], ["Ir", "2g", 0, 0.5, 0.6247], ["Cu", "1b", 0.5, 0.5, 0], ["Si", "1c", 0.5, 0.5, 0.5], ["Si", "1d", 0, 0, 0.5], ["Si", "2g", 0, 0.5, 0.8714]], "relaxed_in": "r²SCAN", "starting_structure": "a calculated one from the Alexandria database"}, "ground_state": {"method": "r²SCAN", "program": "dft", "energy_above_hull_meV_per_atom": 65, "magnetic_order": "none"}, "notes_on_the_results": {"notes": ["The plasma frequency is 4.66 eV in the ab plane and 2.04 along c, with a root mean square of 3.98. On their own k-mesh, these sums have 0.53 states per eV and atom at the Fermi level.", "The resistivity times λ is 11.4 × 10⁻¹⁶ Ω m² in the ab plane and 44.5 along c, with a harmonic mean of 15.1."]}, "run_times": {"this_property": ["r²SCAN single point with band energies (10 atoms, 256 k-points, bands at 56 k-points): 25 s on 4 vCPUs (AMD EPYC).", "r²SCAN single point with band energies, 4 runs (10 atoms, 256 k-points): from 14 s (bands at 126 k-points) to 36 s (bands at 320 k-points) on 16 vCPUs (AMD EPYC), summing to 86 s.", "BoltzTraP2, band interpolation and Boltzmann transport, 3 runs (10 atoms, 8 bands): from 3 s (56 irreducible k-points) to 5 s (300 irreducible k-points) on 4 vCPUs (AMD EPYC), summing to 12 s.", "Together these used 25 vCPU-minutes."]}}